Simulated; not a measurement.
{"property": "core-level binding energies and their shifts (XPS)", "surface": "amorphous SiO₂ with 4.1 OH per nm²", "species": "What this step leaves on the surface.", "step": "Later ligand exchange, on amorphous SiO₂ with 4.1 OH per nm²: first TiI₄ binds at O–H and loses I as HI; and in this step the grafted group loses I as HI to another O–H", "equation": "O–H* + O–TiI₃* → (O)₂TiI₂* + HI", "notation": "A star marks what is bound to the surface. The atoms before a grafted atom count the surface's hydrogens that its ligands have taken, and it may be bonded to more.", "molecules": ["TiI₄, titanium tetraiodide", "HI, hydrogen iodide"], "structure_from": "r²SCAN+rVV10 in our DFT code relaxed it, after a search with a learned potential. In that functional the step's energy is +0.44 eV, where a negative one is downhill. That doesn't show that the step occurs, and the product may have lower forms.", "series": ["Core levels after a step on several surfaces: first TiI₄ binds at X–H and loses I as HI; and in this step the grafted group loses I as HI to another X–H, changing the surface", "Core levels after a step on amorphous SiO₂ with 4.1 OH per nm²: first MI₄ binds at O–H and loses I as HI; and in this step the grafted group loses I as HI to another O–H, changing the central atom M", "Core levels after a step on amorphous SiO₂ with 4.1 OH per nm²: first TiL₄ binds at O–H and loses L as HL; and in this step the grafted group loses L as HL to another O–H, changing the ligand L"], "slab": "The slab was cut from a glass that the learned potential PET-MAD-S 1.6 quenched from the melt, and that r²SCAN+rVV10 relaxed to zero stress. Its lower part is held, and the cut bonds there are capped with H or OH. That potential chose which silanols to condense, and annealed the top, and r²SCAN+rVV10 then chose among several forms. Here its cell has 60 O, 29 Si, 10 H, Ti and 2 I in all, on 1.45 nm², which makes 0.69 of the added species per nm². This is one patch of 1.5 nm² of one glass, whose sites differ from each other and from other patches'. It has strained small rings, and hollows about 5 Å deep. The clean face is metastable, as a rearranged form of a slab of 101 atoms lies about 1.6 eV lower in r²SCAN+rVV10.", "definition": "A binding energy is the energy that takes one electron out of that atom's core shell, with the other electrons relaxed and the nuclei held, as in the main line of an X-ray photoelectron spectrum (XPS). It counts from the clean face's vacuum level, with the substrate's own lines held where they are on the clean face, as spectra are aligned in practice. A measured spectrum counts from the sample's Fermi level, and so lies several eV lower, so it's the distances between the lines here, the substrate's included, that compare with one. A shift is this line less the other, so that a positive one is a higher binding energy. Its initial-state part is the change in the depth of the shell's Kohn–Sham level without a hole, and its final-state part is the rest, which is negative where the hole is better screened. Satellites, multiplets and vibrations are left out.", "method": "Plane-wave PAW DFT in VASP 6.6.1, in r²SCAN, HSE06 and PBEsol, all on that one structure, with a cutoff of 450 eV, real-space projectors, Gaussian smearing of 0.05 eV, the Γ point, and the Coulomb kernel cut off across the vacuum. The PAW files are O, Si_GW, H, Ti_sv and I. Each energy is the difference of two self-consistent total energies, with and without the hole (ΔSCF). The hole is spherical and has no spin, and the rest of the core is frozen. The runs have no spin. The electron leaves the slab. Our own classical correction turns the thin slab, with a hole in every cell, into a thick solid with one hole. It treats the hole as a charge in a layered dielectric (after Komsa and Pasquarello, Phys. Rev. Lett. 110, 095505, 2013), whose permittivity is the slab's own answer to a field in r²SCAN. With a hole the bands' fillings are held, with few or no empty bands, so VASP's warnings of too few bands and of their order are expected. The energy is minimised until a step gains under 3 meV, or for at most 16 steps (twice, if those still gain over 30), in PBEsol from the ground state's orbitals, and then in each other functional from the last one's. That aims at the state which grows out of the ground state, though where the hole pulls an empty level down, electrons can drift into it. Charges are Bader's, from critic2, and count the hole's own. They're only a rough guide to a shift, since a hole makes its atom's basin swell, and the border between two atoms of one element moves easily. So a species' gain of Bader electrons overstates what the hole draws from the slab, most of all where its atom is bonded to the surface. A bond here is a distance within about 0.4 Å of the sum of two covalent radii.", "scale": "The calculation gives only differences, so each functional is made to match one measured line of each element, which no shift depends on: Ti 2p3/2 at 453.8 eV from the Fermi level in titanium (as given by the X-Ray Data Booklet), with HSE06 made to match r²SCAN on TiCl4 gas instead; I 3d5/2 at 627.56 eV in HI gas (as given by Beach, 1985); O 1s at 539.9 eV in H2O gas (as given by Ozaki et al., 2016); Si 2p3/2 at 107.1 eV in SiH4 gas (our estimate from the 107.3 eV that Ozaki et al., 2016 give for Si 2p, which we take for the doublet's centre). ", "known_errors": "Our lab check was on OH, water and small molecules on oxides, half of them on TiO₂. r²SCAN missed 14 measured shifts between two lines of one element in one sample by 0.30 eV on average, or 11% of their mean size (HSE06 by 0.31 eV and PBEsol by 0.29 eV), and by 1.1 at most, and had the right sign in 14 of the 14 of 0.2 eV or more. It missed 4 distances between lines of unlike elements by 0.34 eV on average, or 0.16% (HSE06 by 0.26 eV and PBEsol by 0.53 eV), and by 0.5 at most. That met our own marks. It had no case like this one, with such a species on this sort of substrate, so these values' errors may be larger. A transition metal's own line in a compound is less sure: r²SCAN missed 6 measured shifts of Ti, Cr, Fe and Co between gases by 0.45 eV on average, or 18% (HSE06 by 0.30 eV). The scale of Ti is set in a metallic crystal, and carries over to other materials less well. On such scales r²SCAN's binding energies of gases were off from measurements by -0.1 to +0.1 eV for Sn, -1.2 to -0.3 eV for Ti, -1.1 to -0.3 eV for Cr, +0.3 to +0.4 eV for Fe and +0.2 to +0.9 eV for Co (at most 0.3%), and no other element was tested. A distance between such a line and another element's has that error too, and shifts between like compounds should be surer. On the molecules by which we chose the PAW files, r²SCAN's shifts differed on average from those of all-electron PySCF, whose whole core relaxes, by 0.09 eV for Ti (3%; 3 molecules; 0.10 eV in the final-state part alone), 0.05 eV for I (1%; 3 molecules; 0.32 eV in the final-state part alone), 0.03 eV for O (2%; 8 molecules; 0.05 eV in the final-state part alone) and 0.18 eV for Si (7%; 6 molecules; 0.11 eV in the final-state part alone). In tests on a few insulators and semiconductors, a line moved by 0.03 eV on average and 0.16 at most with the holes twice as far apart, at the same coverage (21 holes, in PBEsol); by 0.03 eV on average and 0.10 at most with a thicker slab (9 holes, in PBEsol); by 0.01 eV on average and 0.08 at most with a finer k-mesh (15 holes, in PBEsol); by 0.03 eV on average and 0.13 at most with a cutoff of 600 eV and exact projectors (9 holes, in r²SCAN). Between our thin slabs of one compound, the distance of the substrate's own lines from each other varies by up to about 0.4 eV (0.7 in SrTiO₃). No shift of a surface species from a free molecule was checked against measurements, and such a one also has the error of the face's vacuum level. The lines are for this coverage, and include the field of the species in the other cells. In three PBEsol tests outside metals, a quarter of the coverage moved a line by 0.14 to 0.37 eV, or 14 to 27% of the species' change to the vacuum level. A line also depends on its structure: bonds 0.02 Å shorter moved one molecule's Hf 4f by 0.22 eV.", "substrate": {"about": "Its own lines are of a hole on one atom near the clean slab's middle, which is only 5 Å under its outermost atoms, moved by their initial-state shifts to the mean of that element's atoms there.", "binding_energy_eV": {"Si 2p3/2": {"r²SCAN": 108.86, "HSE06": 108.91, "PBEsol": 108.59}, "O 1s": {"r²SCAN": 538.2, "HSE06": 538.17, "PBEsol": 538.16}}, "standard_deviation_of_those_atoms'_levels_in_r²SCAN_eV": {"Si": 0.18, "O": 0.16}, "electronic_permittivity_in_the_slab's_middle_in_r²SCAN": 2.3, "change_of_the_vacuum_level_from_the_clean_face's_in_r²SCAN_eV": 0.05}, "lines": [{"line": "Ti 2p3/2", "atom": "Ti1", "which_is": "Ti in I2Ti, bonded to 2 I, and to 2 O of the surface", "atoms_like_it_with_itself": 1, "bond_lengths_ang": {"I": [2.56, 2.58], "surface O": [1.77, 1.79]}, "height_over_the_clean_face's_outermost_heavy_atom_ang": 0.2, "binding_energy_eV": {"r²SCAN": 463.37, "HSE06": 463.43, "PBEsol": 462.97}, "shifts": [{"from": "free TiI4's Ti bonded to 4 I", "eV": {"r²SCAN": 0.23, "HSE06": 0.36, "PBEsol": 0.15}, "initial-state_part_in_r²SCAN_eV": 0.26, "final-state_part_in_r²SCAN_eV": -0.03}], "in_r²SCAN": {"bader_charge_without_and_with_the_hole_e": [2.0, 1.71], "species'_gain_of_bader_electrons_with_the_hole": 0.48, "correction_for_the_hole's_images_already_included_eV": 2.42}}, {"line": "I 3d5/2", "atom": "I2", "which_is": "I in I2Ti, bonded to Ti", "atoms_like_it_with_itself": 2, "bond_lengths_ang": {"Ti": [2.56]}, "height_over_the_clean_face's_outermost_heavy_atom_ang": 2.8, "binding_energy_eV": {"r²SCAN": 625.6, "HSE06": 625.67, "PBEsol": 625.59}, "shifts": [{"from": "free TiI4's I bonded to Ti", "eV": {"r²SCAN": -0.55, "HSE06": -0.53, "PBEsol": -0.58}, "initial-state_part_in_r²SCAN_eV": -0.2, "final-state_part_in_r²SCAN_eV": -0.35}], "in_r²SCAN": {"bader_charge_without_and_with_the_hole_e": [-0.45, 0.18], "species'_gain_of_bader_electrons_with_the_hole": 0.2, "range_of_the_like_atoms'_initial-state_shifts_from_this_one_eV": [0.0, 0.09], "correction_for_the_hole's_images_already_included_eV": 2.52}}, {"line": "O 1s", "atom": "O3", "which_is": "surface O bonded to Si, and to Ti of the species", "atoms_like_it_with_itself": 2, "bond_lengths_ang": {"Si": [1.63], "species Ti": [1.77]}, "height_over_the_clean_face's_outermost_heavy_atom_ang": -0.5, "binding_energy_eV": {"r²SCAN": 537.31, "HSE06": 537.33, "PBEsol": 537.32}, "shifts": [{"from": "the substrate's own line", "eV": {"r²SCAN": -0.9, "HSE06": -0.84, "PBEsol": -0.85}, "initial-state_part_in_r²SCAN_eV": 0.07, "final-state_part_in_r²SCAN_eV": -0.97}], "in_r²SCAN": {"bader_charge_without_and_with_the_hole_e": [-1.34, -0.8], "correction_for_the_hole's_images_already_included_eV": 2.36}}], "agreement_of_the_functionals": {"shifts_whose_sign_they_agree_on": 3, "shifts_whose_sign_they_disagree_on": 0, "their_mean_span": "0.10 eV, or 19% of the shifts' mean size"}, "clean_face's_top_atoms'_binding_energies_in_r²SCAN_eV": ["O bonded to H and Si, 0.0 Å deep: 537.80", "O bonded to H and Si, 0.4 Å deep: 538.92", "O bonded to 2 Si, 2.8 Å deep: 538.15"], "structure": {"about": "In Å, with z along the outward normal. The atoms with lines are numbered, and the rest of the species and the slab's nearest atoms follow.", "cell_ang": [[12.048, 0.0, 0.0], [-0.184, 12.041, 0.0], [0.0, 0.0, 23.0]], "atoms": ["Ti1 0.00 0.00 0.00", "I2 -0.16 0.35 2.53", "O3 0.91 1.32 -0.75", "I -2.34 -0.07 -1.10", "Si 2.00 2.02 -1.74", "O 0.82 -1.55 -0.37", "O 3.46 1.52 -1.29", "O 1.64 1.54 -3.27", "O 2.02 3.62 -1.61", "H 1.25 4.20 -1.61", "Si 0.94 -2.58 -1.61", "H -5.43 0.58 -0.37", "O 0.74 -1.68 -2.96"]}, "run_times": ["the ground state of a slab in VASP, in PBEsol and then r²SCAN and then HSE06, with its answer to a field (102 atoms): 872 s on 16 vCPUs (AMD EPYC).", "a core hole of a slab in VASP, in PBEsol and then r²SCAN and then HSE06, 3 runs (102 atoms): 610 to 644 s each on 16 vCPUs (AMD EPYC)."]}